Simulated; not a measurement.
{"formula": "KH", "space_group": "Fm-3m", "property": "relaxed structure and ground state", "method": {"name": "revPBE", "program": "dft", "in_general": "The crystal is relaxed with density functional theory in a plane-wave PAW code, using revPBE, a GGA functional, with spin. DFT starts from a learned potential's guess (PET-MAD or PET-OMat) where that lies near the starting structure, and from the starting structure too where the guess goes far. A few collinear magnetic orders are tried wherever a moment survives, and the relaxation keeps the starting symmetry unless such an order lowers it. All this is at 0 K, for perfectly ordered crystals, without zero-point energy, spin–orbit coupling, a Hubbard U or long-range dispersion forces."}, "values": {"volume_Å3_per_atom": 24.69, "density_g_per_cm3": 1.35, "formation_energy_eV_per_atom": -0.152, "band_gap_eV": 3.62, "least_direct_gap_eV": 3.62, "magnetic_order": "none"}, "structure": {"cell": {"a": 5.824}, "sites": [["K", "4a", 0, 0, 0], ["H", "4b", 0.5, 0.5, 0.5]], "relaxed_in": "revPBE", "starting_structure": "a measured one from the Crystallography Open Database", "before_relaxation": {"space_group": "Fm-3m", "cell": {"a": 5.7}, "sites": [["K", "4a", 0, 0, 0], ["H", "4b", 0.5, 0.5, 0.5]]}}, "measured": ["Measured at an unlisted temperature: a = 5.700 Å (Wyckoff, Crystal Structures, volume 1, 1963; COD 9008653). The relaxed volume is 6.7% larger."], "notes_on_the_results": {"notes": ["Relaxed KH: space group Fm-3m, 2 atoms in the primitive cell, 24.69 Å³ per atom, 1.35 g/cm³", "Neighbours: K has 6 H at 2.91 Å [KH₆ octahedron]. H has 6 K at 2.91 Å.", "Formation energy: −0.152 eV per atom, from bcc K (space group Im-3m) and H₂ molecules.", "Magnetism: no moments survive from a start with parallel spins.", "Band gap (revPBE): 3.62 eV, direct, at L."]}, "run_times": {"this_calculation": ["revPBE single point (2 atoms, 6×6×6 k-mesh, spin-polarised): 4 s on 4 vCPUs (Intel Xeon).", "revPBE relaxation, 2 runs (2 atoms): 3 s (6×6×6 k-mesh, 5 steps) and 3 s (9×9×9 k-mesh, 2 steps) on 4 vCPUs (AMD EPYC).", "revPBE single point with band energies, 2 runs (2 atoms, 6×6×6 k-mesh): 2 s (bands at 3 k-points) and 3 s (bands at 47 k-points) on 4 vCPUs (AMD EPYC).", "Together these used 60 vCPU-seconds."]}}